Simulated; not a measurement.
{"formula": "K3CdPu2O9", "space_group": "Cm", "property": "Bader charges", "method": {"name": "r²SCAN+U (U = 1 eV on Pu), with Bader's analysis of the density", "program": "our DFT code", "known_error": "In our tests on over 100 crystals, our DFT code's and VASP's mean charges of an element differed by 0.01 e in the median, and by about 0.3 e at most, in perchlorates, where our DFT code's match a calculation with all the electrons."}, "notes": ["Sites are numbered by element in the order of the structure's list, and are given only where an element's atoms differ by 0.05 e or more.", "A Bader charge is not an oxidation state: in a salt it's usually smaller, and in an alloy it also counts how the atoms share the space.", "Our own script averages the atoms' charges, and gives any maximum of the density on a bond between two like atoms of a non-metal or metalloid to those atoms.", "The values leave out spin–orbit coupling.", "The remaining notes are on the crystal's structure and ground state.", "With spin–orbit coupling a gap in r²SCAN+U is usually too narrow, so it needn't be nearer the real one than the gap without.", "r²SCAN+U can choose the wrong magnetic order, or give one to a crystal that really has none.", "With a U, an order of the f orbitals can distort a crystal far more than it really does."], "caution": "The crystal's structure or ground state is in some doubt; see the notes after the results.", "values": {"mean_charges_e": {"K": 0.86, "Cd": 1.41, "Pu": 2.7, "O": -1.04}, "charges_of_unlike_sites_e": {"Pu1": 2.74, "Pu2": 2.66, "O1": -1.05, "O2": -1.0, "O3": -1.06, "O4": -1.06, "O5": -1.01, "O6": -1.06}, "mean_basin_volumes_Å3": {"K": 18.1, "Cd": 14.0, "Pu": 13.4, "O": 14.7}}, "structure": {"cell": {"a": 10.375, "b": 5.955, "c": 7.349, "beta": 90.14}, "sites": [["K", "2a", 0, 0, 0], ["K", "2a", 0.3318, 0, 0.3106], ["K", "2a", 0.6661, 0, 0.652], ["Cd", "2a", 0.666, 0, 0.1558], ["Pu", "2a", 0.3327, 0, 0.8209], ["Pu", "2a", 0.9989, 0, 0.4861], ["O", "2a", 0.1737, 0, 0.6589], ["O", "2a", 0.4859, 0, 0.9735], ["O", "2a", 0.8417, 0, 0.3366], ["O", "4b", 0.0793, 0.2349, 0.3352], ["O", "4b", 0.2548, 0.2333, 0.972], ["O", "4b", 0.4154, 0.2463, 0.6597]], "relaxed_in": "r²SCAN+U (U = 1 eV on Pu)", "starting_structure": "a calculated one from the Alexandria database"}, "ground_state": {"method": "r²SCAN+U", "program": "our DFT code", "energy_above_hull_meV_per_atom": 59, "magnetic_order": "ferrimagnetic"}, "notes_on_the_results": {"notes": ["The remaining notes are on the crystal's structure and ground state.", "The crystal's structure is within 0.1 Å of space group P-3m1.", "The crystal's relaxation began in space group P-3m1 with 15 atoms in the primitive cell, and didn't keep that symmetry.", "The ground state's moments on plutonium are the spins alone, without the orbital moments that spin–orbit coupling brings. The real moments on plutonium, and their order, may be quite different, or they may vanish."]}, "run_times": {"this_property": ["Our DFT code, r²SCAN+U single point with Bader charges (15 atoms, 180 k-points, spin-polarised): 87 s on 16 vCPUs (Intel Xeon)."]}}